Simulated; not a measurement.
{"formula": "Pr11Ni4In9", "space_group": "Cmmm", "property": "surface energy and work function", "of": {"face": "(1 1 0)", "terminations": ["Pr, with PrIn at 0.99 Å beneath it as cut", "PrIn, with PrIn at 1.03 Å and In at 1.74 Å beneath it as cut"]}, "method": {"name": "r²SCAN on a slab", "program": "our DFT code", "known_error": "In our r²SCAN tests, work functions were 0.2 eV too low on average and up to 0.7 (37 faces of 16 crystals), and five elements' mean surface energies within 21% of measurement; compounds' are untested."}, "notes": ["The surface stress is rough: in our test on one face of a metal, it went from 0.8 to 1.9 N/m with the mesh and the thickness.", "The cut breaks 23.5 Pr–In (3.33 to 3.61 Å) and 7.8 Pr–Pr (3.60 to 3.69 Å) bonds per nm², for the two new faces together.", "The slab's two sides differ, so its energy and stress are their means, and any pair of numbers is in the order of the terminations.", "The slab is bare and stoichiometric. A learned potential (PET-OMat) chose its cut and starting positions, from which r²SCAN relaxed it, with its middle held. A reconstruction may have been missed, and no other thickness was tried.", "The remaining notes are on the crystal's structure and ground state.", "Pr is calculated as trivalent, with its 4f electrons held in the core, so their moment and levels are left out. Its PAW file is pslibrary's, regenerated with an added f projector that was set by agreement with VASP."], "structure": {"cell": {"a": 14.902, "b": 22.326, "c": 3.799}, "sites": [["Pr", "2a", 0, 0, 0], ["Pr", "4g", 0.3134, 0, 0], ["Pr", "4i", 0, 0.1625, 0], ["Pr", "4i", 0, 0.3748, 0], ["Pr", "8p", 0.2473, 0.1694, 0], ["Ni", "8q", 0.1538, 0.3984, 0.5], ["In", "2c", 0.5, 0, 0.5], ["In", "8q", 0.1015, 0.2659, 0.5], ["In", "8q", 0.1515, 0.0692, 0.5]], "relaxed_in": "r²SCAN", "starting_structure": "a calculated one from the Materials Project", "slab": {"atoms": 24, "thickness_A": 12.4, "surface_cell": {"a": 3.8, "b": 13.42, "gamma": 90.0}}}, "values": {"mean_surface_energy_J_per_m2": 0.93, "work_function_eV": [2.81, 3.27], "mean_tensile_surface_stress_averaged_over_directions_N_per_m": 0.8, "outer_atoms_move_out_from_slab_middle_A": [{"Pr": -0.12}, {"In": -0.05, "Pr": -0.01}]}, "ground_state": {"method": "r²SCAN", "program": "our DFT code", "energy_above_hull_meV_per_atom": 0, "magnetic_order_without_4f_moments": "none"}, "notes_on_the_results": {"notes": ["Another cut of this face gives 0.93 J/m²."]}, "run_times": {"this_property": ["The learned potential PET-OMat, first guess at the structure, which DFT may not use (24 atoms): 8 s on 4 vCPUs (AMD EPYC).", "The learned potential PET-OMat, screening and relaxations of candidate slabs, 3 runs (at most 112 atoms): from 47 s (1 face) to 5.2 min (12 faces) on 16 vCPUs, summing to 7.1 min.", "Our DFT code, r²SCAN relaxation in a fixed cell, 5 runs (cell with vacuum): from 47 s (24 atoms, 30 k-points, 5 steps) to 3.9 min (48 atoms, 20 k-points, 5 steps) on 16 vCPUs (Intel Xeon), summing to 10 min.", "Our DFT code, r²SCAN single point, 9 runs: from 52 s (24 atoms, 60 k-points, cell with vacuum) to 2.5 min (48 atoms, 270 k-points) on 16 vCPUs (Intel Xeon), summing to 14 min.", "Together these used 8.4 vCPU-hours.", "These runs were for 5 cuts of its faces together."]}}